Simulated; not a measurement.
{"formula": "YNi2Ge3", "space_group": "I4/mmm", "property": "plasma frequency and Fermi velocity", "method": {"name": "r²SCAN", "program": "The DFT code and BoltzTraP2 26.3.1", "known_error": "In our tests on 28 metals, its plasma frequencies missed the measured ones by 13% in the median and were mostly too high, most of all in the magnets Fe and FeSn, at 1.7 and 2.6 times the measured."}, "notes": ["BoltzTraP2 interpolated the bands from 684 irreducible k-points. The sums over the Fermi surface are at 300 K, without spin–orbit coupling. The plasma frequency is Drude's, unscreened. All electrons are taken to have one mean free path λ, which isn't calculated. Correlations that make electrons heavier are left out."], "structure": {"cell": {"a": 4.038, "c": 24.057}, "sites": [["Y", "4e", 0, 0, 0.1529], ["Ni", "4d", 0, 0.5, 0.25], ["Ni", "4e", 0, 0, 0.4009], ["Ge", "4e", 0, 0, 0.3031], ["Ge", "8g", 0, 0.5, 0.0516]], "relaxed_in": "r²SCAN", "starting_structure": "a calculated one, made by putting other elements into a structure from the Materials Project or the Crystallography Open Database and relaxing it with the learned potential PET-OMat"}, "values": {"plasma_frequency_eV": 4.26, "rms_fermi_velocity_1e5_m_per_s": 4.8, "resistivity_times_mean_free_path_1e-16_ohm_m2": 13.8, "lowest_plasma_frequency_eV": 3.53, "highest_plasma_frequency_eV": 4.58, "resistivity_times_mean_free_path_along_best_axis_1e-16_ohm_m2": 11.8, "resistivity_times_mean_free_path_along_worst_axis_1e-16_ohm_m2": 20.8}, "ground_state": {"method": "r²SCAN", "program": "dft", "energy_above_hull_meV_per_atom": 12, "magnetic_order": "none"}, "notes_on_the_results": {"notes": ["The plasma frequency is 4.58 eV in the ab plane and 3.53 along c, with a root mean square of 4.26. On their own k-mesh, these sums have 0.49 states per eV and atom at the Fermi level.", "The resistivity times λ is 11.8 × 10⁻¹⁶ Ω m² in the ab plane and 20.8 along c, with a harmonic mean of 13.8."]}, "run_times": {"this_property": ["r²SCAN single point with band energies (12 atoms, 256 k-points, bands at 51 k-points): 17 s on 4 vCPUs (AMD EPYC).", "r²SCAN single point with band energies, 6 runs (12 atoms, 256 k-points): from 9 s (bands at 106 k-points) to 34 s (bands at 684 k-points) on 16 vCPUs (AMD EPYC), summing to 2.3 min.", "BoltzTraP2, band interpolation and Boltzmann transport, 4 runs (12 atoms, 7 bands): from 5 s (51 irreducible k-points) to 8 s (684 irreducible k-points) on 4 vCPUs (AMD EPYC), summing to 24 s.", "Together these used 39 vCPU-minutes."]}}